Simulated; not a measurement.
{"formula": "SiS2", "space_group": "C2", "property": "band gap", "method": {"name": "HSE06, without phonons or spin–orbit coupling, but for the values that name the coupling", "program": "dft", "known_error": "In our tests on 150 semiconductors to which it gave 1 to 4 eV, HSE06 missed the measured gap by 0.3 eV on average, and was up to about 1 eV too narrow in ionic ones."}, "notes": ["HSE06's band edges were sought on its k-mesh, at points where the ground state's bands lie at or near their edges, and where its own levels pointed to a narrower gap. So a place that symmetry doesn't fix is usually taken from those bands, and is only rough.", "Coordinates of k are in the reciprocal axes of the conventional cell.", "The remaining notes are on the crystal's structure and ground state.", "The crystal lies 75 meV per atom above another structure of this formula, one from the Materials Project in space group P2_1/c, whose strongest bonds, judged by their lengths, form layers."], "caution": "The crystal's structure or ground state is in some doubt; see the notes after the results.", "values": {"band_gap_eV": 3.71, "gap_type": "indirect", "valence_top_at": "Γ", "conduction_bottom_at": "near k = (0, 0.71, 0)", "least_direct_gap_eV": 3.92, "least_direct_gap_at": "near k = (1, 0.14, 0)", "band_gap_with_spin_orbit_eV": 3.7}, "structure": {"cell": {"a": 10.353, "b": 7.689, "c": 8.401, "beta": 114.53}, "sites": [["Si", "4c", 0.071, 0, 0.2212], ["Si", "4c", 0.1661, 0.1691, 0.6226], ["S", "2a", 0, 0.1732, 0], ["S", "2b", 0, 0.3509, 0.5], ["S", "4c", 0.1559, 0.7672, 0.1556], ["S", "4c", 0.109, 0.9381, 0.7242], ["S", "4c", 0.2534, 0.6101, 0.5662]], "relaxed_in": "r²SCAN+rVV10", "starting_structure": "a calculated one from the Open Quantum Materials Database"}, "ground_state": {"method": "r²SCAN+rVV10", "program": "dft", "energy_above_hull_meV_per_atom": 75, "band_gap_eV": 3.04, "magnetic_order": "none"}, "notes_on_the_results": {"notes": ["The gap with spin–orbit coupling is HSE06's, less the 0.01 eV that the coupling takes from the gap in r²SCAN on this structure.", "The remaining notes are on the crystal's structure and ground state.", "The crystal's relaxation moved far from the starting structure.", "Another structure of this formula, a measured one (COD 1010272) in space group Ibam, whose strongest bonds, judged by their lengths, form chains, lies 69 meV per atom below the crystal."]}, "run_times": {"this_property": ["HSE06 single point with band energies (12 atoms, 18 k-points, bands at 7 k-points): 15 s on 16 vCPUs (AMD EPYC).", "r²SCAN single point, 2 runs (12 atoms): 4 s (36 k-points) and 18 s (144 k-points) on 4 vCPUs.", "r²SCAN single point with band energies (12 atoms, 36 k-points, bands at 87 k-points): 7 s on 16 vCPUs (AMD EPYC).", "r²SCAN single point with band energies (12 atoms, 36 k-points, bands at 34 k-points): 16 s on 4 vCPUs (Intel Xeon).", "r²SCAN+SOC single point with band energies (12 atoms, 36 k-points, with a search for the band edges over many further k-points): 23 s on 16 vCPUs (AMD EPYC).", "Together these used 15 vCPU-minutes.", "Of these, the runs added for a study of the band edges with spin–orbit coupling (methods run: r²SCAN, r²SCAN+SOC) used 11 vCPU-minutes.", "A calculation may also rest on runs that weren't added for it."]}}